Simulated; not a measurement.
{"formula": "Pd15PtCu4", "space_group": "P4/mmm", "property": "electric field gradients and quadrupole couplings", "method": {"name": "r²SCAN", "program": "dft", "known_error": "In our tests on 74 crystals, none a known magnet or with a U, 83 quadrupole couplings lay typically 10% from the measured ones, but small ones can be far off, and in four salts with nearly degenerate d orbitals Fe's Mössbauer splittings were mostly 1.6 to 3 times too large."}, "notes": ["Spin–orbit coupling is left out, which can move the gradients at and beside Pt. In our tests it moved some heavy elements' by next to nothing, and Bi's in Bi₂Se₃ by over half.", "The gradients are those of the magnetic state, whose order, uneven filling of the orbitals or slight distortion can give a site a gradient or an asymmetry that the structure's symmetry forbids.", "The remaining notes are on the crystal's structure and ground state.", "The magnetic orders were compared without spin–orbit coupling, which is strong on Pt, and can change which is lowest."], "caution": "Some of these results are doubtful; see the notes after them.", "structure": {"cell": {"a": 3.86, "c": 19.223}, "sites": [["Pd", "1a", 0, 0, 0], ["Pd", "2e", 0, 0.5, 0.5], ["Pd", "2g", 0, 0, 0.2036], ["Pd", "2g", 0, 0, 0.4011], ["Pd", "4i", 0, 0.5, 0.1041], ["Pd", "4i", 0, 0.5, 0.3022], ["Pt", "1c", 0.5, 0.5, 0], ["Cu", "2h", 0.5, 0.5, 0.2031], ["Cu", "2h", 0.5, 0.5, 0.4011]], "relaxed_in": "r²SCAN", "starting_structure": "a calculated one from the Alexandria database"}, "values": {"sites": null}, "ground_state": {"method": "r²SCAN", "program": "dft", "energy_above_hull_meV_per_atom": 8, "magnetic_order": "ferromagnetic", "kind_of_order_is_decided_in_this_method": false}, "notes_on_the_results": {"notes": ["The gradients are for atoms at rest. Vzz is the tensor's principal value of largest size, in 10²¹ V/m², and η its asymmetry. A site's number counts its element's sites in the structure's order. None is given as a value, since a gradient at Pt didn't settle.", "The gradient at Pt didn't settle, since its Vzz of about −0.70 changes by 0.39 on a coarser mesh of k-points.", "Vzz at other sites: Pd1 −1.88, Pd2 +1.20, Pd3 +1.19, Pd4 +1.51, Pd5 +0.27, Pd6 +1.20, Cu1 +0.33, Cu2 −0.05. Vzz at Pd3, Pd5 and Cu2 is unsure, since it changes much with the k-points.", "At another element's site that isn't called unsure, a coarser mesh of k-points may change the gradient by up to a quarter, or by 0.04 × 10²¹ V/m² where it is small.", "The remaining notes are on the crystal's structure and ground state.", "The magnetic order is undecided, since the lowest states are too close to rank with confidence. DFT often gives a metal weak moments that the real one lacks, so this one's may not be real.", "Spin–orbit coupling takes the ground state's largest spin moment from 0.34 to 0.07 μB."]}, "run_times": {"this_property": ["r²SCAN single point with electric field gradients, 2 runs (20 atoms, spin-polarised, 800 eV cutoff): 3.1 min (324 k-points) and 6.0 min (676 k-points) on 16 vCPUs (Intel Xeon)."]}}